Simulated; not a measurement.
{"material": "amorphous Ge₃₇Te₆₃", "family": "selector and phase-change alloys", "design": {"base": "Te", "second": "Ge", "second_percent": 37, "third": null, "third_percent": 0, "fourth": null, "fourth_percent": 0}, "nominal_atomic_percent": {"Ge": 37.0, "Te": 63.0}, "method": "One cell of this glass, which learned potentials quenched from the melt and DFT then relaxed. One cell's values scatter about the glass's. The melts were cooled under a load, which was chosen to bring six trial glasses near their measured densities. So fast a quench leaves more disorder than a real glass has, and the composition may really crystallise or unmix. VASP then calculated the cells in r²SCAN+rVV10 at one k-point, without spin. A cell counts as relaxed if no force is over 0.15 eV/Å. A learned potential proposes how the ions follow a strain or a field, and directions in which it slides are pinned. That can leave one cell's modulus a fifth too high. The moduli are Voigt's averages, an upper bound. Neighbours are counted within 0.4 Å of the sum of their covalent radii but not across four-membered rings, and their means are over the atoms. The mean bond length averages each kind of bond's median. The formation energy is from the elements' crystals and molecules, whose runs had their own cutoff and k-meshes, with no correction. The electrons' responses are plain r²SCAN's. The spectrum is of independent electrons on a finer mesh, with the empty bands raised by HSE06's shift. Tauc's line is fitted where α is 100,000 to 400,000 per cm. The index is at 1550 nm, from that spectrum alone. The index leaves out the defects' absorption, below the Tauc gap or under 0.25 eV in r²SCAN. A nearly gapless cell's index can be a fifth from the others'.", "check_against_measurements": {"summary": "Against measurements on chalcogenide films and glasses, this method's mean error, and its root-mean-square error in a change, were: density 3% low and 4% (32 cases, and 1 with no value); Young's modulus 14% low and 20% (32 cases); index 7% high and 11% (18 cases); dielectric constant κ 4% high and 24% (8 cases, and 2 with no value); Tauc gap 22% low and 29% (27 cases). Over amorphous materials of all sorts, they were 1% high and 2% for 50 bond lengths, and 1% high and 13% for 53 coordination numbers. Between like materials the Tauc gap did no better than predicting no change. There were too few cases to judge dielectric constant κ. No formation energy or thermal conductivity was compared.", "properties": {"density": {"bar": "met", "least_change_taken_as_resolved": "10%"}, "Young's modulus": {"bar": "missed, with an error in a change of 20%, against a bar of 13% and 44% for predicting no change", "least_change_taken_as_resolved": "22%"}, "refractive index": {"bar": "missed, with an error in a change of 11%, against a bar of 3.5% and 22% for predicting no change", "least_change_taken_as_resolved": "13%"}, "mean bond length": {"bar": "missed, with an error in a change of 2.7% among films, against a bar of 2% and 22% for predicting no change", "least_change_taken_as_resolved": "4%"}, "mean coordination number": {"bar": "missed, with an error in a change of 13% (15% among films), against a bar of 10% and 69% for predicting no change", "least_change_taken_as_resolved": "17%"}}, "failed": {"Tauc gap, between like materials": "an error in a change of 29%, against a bar of 9% and 24% for predicting no change"}}, "atoms_in_the_cell": {"Ge": 37, "Te": 63}, "density_g_per_cm3": 5.505, "youngs_modulus_gpa": 23.856, "mean_coordination": 2.88, "mean_bond_length_angstrom": 2.721, "formation_energy_ev_per_atom": 0.054, "bulk_modulus_gpa": 19.025, "shear_modulus_gpa": 9.239, "failures": [], "structure_from_the_learned_potential": {"cubic_cell_side_angstrom": 14.645, "positions_angstrom": {"Ge": [[1.458, 8.209, 10.76], [8.368, 6.207, 5.886], [1.853, 4.401, 2.8], [14.403, 4.252, 9.35], [3.745, 2.809, 2.9], [10.432, 0.984, 1.3], [14.146, 0.76, 8.627], [9.882, 4.049, 12.334], [4.935, 9.781, 7.813], [7.02, 11.088, 3.794], [2.626, 11.748, 11.617], [4.063, 2.742, 13.786], [2.892, 2.317, 9.647], [10.493, 14.187, 12.434], [9.269, 10.122, 11.716], [0.624, 10.207, 0.142], [5.331, 6.804, 9.629], [7.823, 6.056, 1.207], [13.683, 12.593, 5.472], [3.22, 12.67, 0.626], [6.11, 8.639, 3.533], [0.134, 6.349, 6.185], [12.09, 1.38, 7.037], [6.841, 3.798, 10.883], [8.982, 11.873, 0.548], [13.547, 5.268, 2.213], [13.408, 10.865, 11.477], [6.268, 1.317, 5.19], [8.89, 8.284, 0.878], [0.348, 2.158, 12.284], [9.459, 13.842, 5.32], [11.955, 7.178, 11.486], [0.957, 8.134, 3.57], [10.257, 12.937, 8.902], [5.761, 10.658, 11.485], [10.976, 5.264, 8.408], [4.708, 14.27, 4.157]], "Te": [[12.434, 0.989, 13.973], [3.966, 12.539, 5.964], [5.065, 1.862, 11.552], [11.321, 3.691, 5.931], [5.705, 4.476, 8.479], [9.642, 11.555, 3.098], [6.982, 8.785, 9.347], [14.373, 8.356, 13.198], [5.094, 3.622, 4.945], [5.996, 6.138, 12.163], [5.384, 6.798, 1.593], [5.621, 2.243, 1.167], [9.219, 5.493, 3.448], [8.44, 12.555, 10.713], [4.79, 12.924, 13.139], [11.381, 9.497, 10.109], [7.115, 10.067, 0.173], [11.007, 11.208, 13.612], [11.285, 8.4, 14.457], [13.476, 6.679, 9.1], [8.476, 1.371, 3.871], [12.453, 4.219, 12.823], [1.465, 0.244, 10.697], [0.785, 3.009, 7.341], [11.423, 5.316, 0.737], [9.897, 11.203, 7.004], [0.66, 12.515, 13.687], [1.029, 5.969, 0.84], [9.55, 8.447, 3.405], [10.247, 7.536, 6.997], [14.319, 3.0, 3.214], [0.748, 9.089, 6.141], [2.475, 6.011, 4.753], [3.529, 9.218, 12.371], [6.239, 0.839, 7.794], [9.443, 6.135, 10.823], [9.604, 0.587, 7.776], [6.881, 12.046, 6.324], [0.7, 10.539, 9.676], [1.641, 4.404, 11.149], [12.381, 2.82, 10.098], [12.127, 14.592, 4.704], [0.761, 13.433, 7.172], [3.64, 9.806, 3.76], [4.512, 11.918, 9.494], [6.019, 7.325, 5.836], [13.709, 10.236, 2.252], [8.14, 3.881, 14.318], [9.239, 1.735, 11.289], [1.843, 1.717, 14.474], [12.291, 13.688, 1.289], [0.64, 12.183, 3.45], [12.688, 10.257, 6.188], [3.548, 0.453, 7.338], [3.77, 5.402, 13.676], [3.222, 9.834, 0.88], [8.582, 3.899, 7.146], [12.479, 13.357, 10.187], [8.454, 14.322, 14.491], [3.141, 7.671, 8.516], [5.831, 12.922, 2.258], [13.055, 6.946, 4.116], [2.446, 0.625, 3.412]]}}, "structure_relaxed_by_dft": {"cubic_cell_side_angstrom": 14.791, "positions_angstrom": {"Ge": [[1.523, 8.251, 10.975], [8.434, 6.354, 5.919], [1.946, 4.455, 2.834], [14.369, 4.17, 9.373], [3.812, 2.806, 2.862], [10.467, 1.098, 1.24], [14.318, 0.626, 8.701], [9.892, 4.175, 12.537], [5.074, 9.931, 7.89], [7.153, 11.172, 3.789], [2.585, 12.025, 11.621], [4.031, 2.818, 13.799], [2.82, 2.371, 9.631], [10.483, 14.365, 12.535], [9.462, 10.157, 11.984], [0.567, 10.296, 0.162], [5.519, 6.994, 9.806], [7.985, 6.229, 1.344], [13.82, 12.657, 5.563], [3.118, 12.793, 0.522], [5.954, 8.813, 3.617], [0.135, 6.288, 6.296], [12.155, 1.432, 7.162], [6.858, 3.856, 10.912], [9.183, 11.99, 0.495], [13.77, 5.395, 2.208], [13.43, 10.917, 11.538], [6.402, 1.24, 5.151], [9.094, 8.422, 0.917], [0.254, 2.058, 12.348], [9.604, 14.007, 5.524], [12.054, 7.177, 11.568], [1.082, 8.189, 3.72], [10.334, 12.968, 9.036], [5.85, 11.036, 11.674], [10.982, 5.242, 8.459], [4.803, 14.35, 4.137]], "Te": [[12.533, 0.818, 14.168], [4.017, 12.721, 6.03], [4.984, 1.956, 11.516], [11.333, 3.72, 6.032], [5.769, 4.688, 8.506], [9.745, 11.802, 3.092], [7.143, 8.969, 9.423], [14.59, 8.353, 13.415], [5.339, 3.59, 4.815], [6.087, 6.186, 12.328], [5.523, 6.93, 1.748], [5.589, 2.249, 1.037], [9.479, 5.752, 3.547], [8.51, 12.537, 10.879], [4.761, 13.192, 13.24], [11.46, 9.494, 10.22], [7.3, 10.194, 0.134], [11.276, 11.36, 13.765], [11.504, 8.437, 14.559], [13.511, 6.624, 9.104], [8.697, 1.287, 3.939], [12.503, 4.105, 12.819], [1.489, 0.216, 10.705], [0.664, 2.995, 7.362], [11.68, 5.479, 0.664], [9.985, 11.185, 7.151], [0.614, 12.604, 13.83], [1.199, 6.081, 0.902], [9.812, 8.734, 3.452], [10.392, 7.558, 7.08], [14.515, 3.076, 3.146], [0.773, 9.045, 6.317], [2.534, 6.009, 4.866], [3.559, 9.509, 12.508], [6.369, 0.824, 7.769], [9.466, 6.262, 11.01], [9.712, 0.563, 8.049], [6.97, 11.995, 6.369], [0.685, 10.548, 9.844], [1.457, 4.314, 11.188], [12.384, 2.708, 10.214], [12.253, 14.682, 4.848], [0.839, 13.593, 7.134], [3.55, 9.931, 3.775], [4.612, 12.106, 9.555], [6.096, 7.51, 5.918], [13.895, 10.291, 2.354], [8.2, 4.054, 14.595], [9.115, 1.831, 11.58], [1.83, 1.759, 14.521], [12.229, 13.876, 1.554], [0.598, 12.344, 3.479], [12.825, 10.326, 6.351], [3.668, 0.502, 7.346], [3.736, 5.458, 13.661], [3.218, 9.934, 0.701], [8.477, 4.038, 7.177], [12.623, 13.331, 10.25], [8.532, 14.432, 14.593], [3.277, 7.766, 8.755], [5.837, 12.915, 2.227], [13.226, 6.956, 4.208], [2.545, 0.593, 3.378]]}}, "run_times": ["melt and quench on a learned NEP in LAMMPS, and an anneal on PET-MAD-S 1.6, 6 runs (100 atoms): 1,169 to 1,877 s each on 4 vCPUs (AMD EPYC).", "r²SCAN+rVV10 relaxation in VASP, 6 runs (100 atoms): 411 to 1,979 s each on 16 vCPUs (AMD EPYC, Intel Xeon).", "r²SCAN response to a field in VASP, 3 runs (100 atoms): 2,071 to 3,984 s each on 16 vCPUs (AMD EPYC, Intel Xeon).", "r²SCAN+rVV10 force constants in VASP, 3 runs (100 atoms): 583 to 818 s each on 16 vCPUs (AMD EPYC).", "r²SCAN+rVV10 elastic constants in VASP, 6 runs (100 atoms): 784 to 2,289 s each on 16 vCPUs (AMD EPYC, Intel Xeon).", "HSE06 levels in VASP, 4 runs (100 atoms): 196 to 401 s each on 16 vCPUs (AMD EPYC, Intel Xeon).", "r²SCAN optical spectrum in VASP, 4 runs (100 atoms): 448 to 882 s each on 16 vCPUs (AMD EPYC, Intel Xeon).", "r²SCAN response to a field in VASP, with no result: 59 s on 16 vCPUs (Intel Xeon)."]}